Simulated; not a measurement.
{"material": "amorphous Zr₂Al₂O₇", "defect": "Nb in place of Zr", "method": "These results are calculated by density functional theory, in the hybrid HSE06 unless a key names another functional. The film is modelled by 6 periodic cells, with no surface, which were chosen from 8 for a low energy and a wide gap. First the learned potential PET-MAD-S 1.6 quenched them from the melt at about 60 K/ps, with springs to keep hot anions from pairing. r²SCAN then aged each by keeping whichever of over 100 local disturbances lowered it, and r²SCAN+rVV10 relaxed it to zero stress. Plain r²SCAN then relaxed its atoms once more. Each site is a random Zr atom of a cell. The film only relaxes about the defect, and isn't melted or annealed with it, so an impurity that was there during growth may be bonded otherwise. Our plane-wave PAW DFT code relaxed each charge at fixed volume and spin, first in r²SCAN (500 eV) from distorted starts and from the neighbouring charges' structures, and then in HSE06 (450 eV) from the best of those, at Γ. Spin–orbit coupling and zero-point motion are left out. Charged cells have Kumagai and Oba's correction, and vertical levels that of Gake et al., both in our own code, with the film's dielectric constants from perturbation theory in r²SCAN, at Γ in one to three of its cells.", "known_error": "In our tests, mostly on vacancies, H and main-group guests in oxides and nitrides, a site's thermodynamic level in HSE06 moved by 0.05 eV in VASP at the same structures (root mean square), by 0.2 in a cell four times as large, and by 0.2 with 60% more starts, which moved a mean of six sites by 0.1. Most hardly moved, and a few by 1 eV or more. Those starts moved HSE06's vertical levels by 0.4 eV, and formation energies in both HSE06 and r²SCAN by 0.2, apart from two sites in Si₃N₄. Where we compared them, HSE06's gaps of such cells lay from about 1.5 eV under measured ones (SiO₂ and AlN) to about 1 over (Nb₂O₅), so whether a level near an edge is in a real film's gap isn't settled.", "check_against_measurements": "In HSE06, eleven vertical levels in amorphous oxides were 0.9 eV from measured absorption, photoemission and detrapping energies (root mean square), which misses our bar of 0.6, though an absorption also has the attraction that these leave out. The error in a change was 1.2 eV, against 2.1 for predicting none. HSE06's thermodynamic levels in two silicate glasses failed against redox potentials in melts: under 80% of pairs were in order, and changes were worse than predicting none. A melt compensates each charge and these cells don't, and the errors follow the defect's charge, by about 1 eV for each unit.", "definitions": "A level is the Fermi level at which two relaxed charges are equal in energy, whatever barrier lies between them. A vertical level keeps the atoms of its first charge, and has no attraction between electron and hole. Each method's edges are its own highest filled and lowest empty levels of the same cell with nothing added. They can be tail states, and they and the film's own traps can lie on the miscoordinated atoms that a fast quench leaves. U is the level at which a charge gains an electron less that at which it loses one. It is given only at sites where every carrier is on or beside the defect, and the spin on the Nb changes in both steps with no bond between anions made or broken, so its mean needn't be the difference of the mean levels. A carrier counts as spread if under about half of it lies in a sphere of 15 atoms' volume. So small a cell can't hold a shallow, hydrogen-like state. A state with no unpaired electron is spin-restricted. Each method has its own state of each charge, which is the lowest that it found, except that one with a spread carrier has to be 0.7 eV lower to count, and one with a carrier trapped elsewhere 0.5 eV. Charges that weren't tried can be lower, as the film itself can trap further carriers. A bond is any contact within 0.45 Å of the covalent radii's sum that no third atom bridges at over 80°. Formation energies have the Fermi level at the method's own valence edge, and exchange atoms with bcc Nb and ω-Zr. They leave out what the glass itself gained, where undoing the defect shows a gain. If the Nb held all the change, its formal valence would be the charge plus 4. An atom's spin or share is that in its Voronoi cell.", "charges_tried": ["+1", "0", "−1"], "site": "1 of 6", "place_angstrom": [6.8, 3.1, 1.9], "bonds_of_the_Zr_that_was_there_in_r2scan": "O at 2.03, O at 2.10, O at 2.13, O at 2.15, O at 2.19, O at 2.21, O at 2.33 Å", "the_host_cells_atoms_by_number_of_bonds_in_r2scan": {"Al": {"4": 6, "5": 12, "6": 2}, "O": {"3": 49, "4": 20, "5": 1}, "Zr": {"5": 1, "6": 5, "7": 11, "8": 3}}, "structure_before_relaxing_made_from_the_r2scan_host": {"lattice_angstrom": [[10.687, 0.014, -0.02], [0.013, 10.925, -0.003], [-0.019, -0.003, 10.468]], "positions_angstrom": {"Al1": [6.76, 8.61, 7.38], "Al2": [6.93, 5.65, 7.02], "Al3": [1.57, 10.05, 5.78], "Al4": [-0.47, 3.11, 3.59], "Al5": [4.49, 10.68, 9.73], "Al6": [6.2, 10.56, 2.06], "Al7": [4.22, 9.47, 6.69], "Al8": [9.28, 9.75, 7.52], "Al9": [1.66, 5.19, 5.63], "Al10": [7.29, 9.53, 4.71], "Al11": [7.59, 9.87, 10.31], "Al12": [4.49, 6.7, 8.56], "Al13": [7.41, 6.09, 4.16], "Al14": [9.52, 4.32, 1.08], "Al15": [3.92, 2.64, 0.07], "Al16": [1.07, 5.98, 2.55], "Al17": [9.47, 0.79, 5.26], "Al18": [6.32, 3.26, 4.87], "Al19": [4.49, 6.58, 5.16], "Al20": [0.92, 8.93, 2.6], "O21": [3.4, 10.61, 5.44], "O22": [5.0, 8.1, 7.64], "O23": [8.96, 2.8, 2.08], "O24": [4.42, 8.3, 1.84], "O25": [9.03, 2.48, 4.87], "O26": [7.28, 6.44, 2.33], "O27": [1.85, 5.67, 0.85], "O28": [8.64, 0.37, 6.73], "O29": [8.76, 5.89, 5.44], "O30": [1.59, 9.46, 4.12], "O31": [7.3, 7.07, 8.02], "O32": [1.84, 4.18, 7.26], "O33": [-0.1, 4.56, 2.58], "O34": [3.35, 9.39, 9.82], "O35": [4.6, 3.74, 5.22], "O36": [5.9, 10.43, 0.28], "O37": [7.5, 9.87, 8.48], "O38": [0.56, 0.66, 5.73], "O39": [7.86, 1.96, 8.69], "O40": [0.34, 3.85, 5.24], "O41": [8.67, 10.65, 4.12], "O42": [4.57, 6.05, 3.49], "O43": [3.37, 0.95, -0.08], "O44": [6.15, 1.55, 5.48], "O45": [7.76, 4.23, 10.83], "O46": [3.23, 2.04, 6.56], "O47": [9.56, 6.17, 0.76], "O48": [4.72, 6.81, 10.28], "O49": [3.39, 5.73, 6.22], "O50": [5.83, 9.82, 3.61], "O51": [10.38, 10.58, 8.75], "O52": [10.85, 1.46, 3.15], "O53": [6.22, 6.38, 5.51], "O54": [2.86, 2.98, 1.46], "O55": [1.32, 1.43, 8.67], "O56": [3.83, 11.28, 2.9], "O57": [-0.14, 3.57, 10.28], "O58": [8.04, 7.96, 3.96], "O59": [2.02, 7.59, 2.29], "O60": [8.65, 0.41, 0.11], "O61": [5.28, 2.63, 3.27], "O62": [5.44, 5.22, 8.05], "O63": [10.5, 7.3, 3.24], "O64": [6.11, 9.84, 6.15], "O65": [4.06, 8.25, 5.14], "O66": [10.73, 9.19, 6.3], "O67": [0.7, 6.62, 6.08], "O68": [2.1, 5.26, 3.86], "O69": [5.67, 2.58, 10.62], "O70": [5.45, 2.52, 7.94], "O71": [8.13, 8.13, -0.07], "O72": [1.08, 8.46, 9.91], "O73": [8.28, 4.87, 8.16], "O74": [7.13, 3.94, 6.31], "O75": [0.46, 0.96, 0.63], "O76": [10.11, 9.51, 1.95], "O77": [4.85, 10.79, 8.02], "O78": [7.09, 1.13, 2.26], "O79": [2.7, 6.63, 8.82], "O80": [5.02, 4.55, 1.55], "O81": [10.09, 2.78, 7.62], "O82": [0.17, 5.92, 8.7], "O83": [8.25, 8.75, 6.21], "O84": [7.69, 9.65, 1.75], "O85": [3.33, 3.76, 9.31], "O86": [1.99, 10.05, 1.59], "O87": [2.6, 2.41, 3.89], "O88": [2.4, 9.23, 7.21], "O89": [7.17, 4.32, 3.7], "O90": [9.74, 8.08, 8.17], "Zr91": [3.94, 3.85, 7.23], "Zr92": [2.01, 1.23, 2.18], "Zr93": [6.78, 3.53, 9.09], "Zr94": [1.47, 4.69, 9.6], "Zr95": [6.59, 0.8, 7.35], "Zr96": [9.14, 0.49, 2.08], "Zr97": [9.2, 3.98, 6.33], "Zr98": [3.71, 4.08, 3.12], "Zr99": [3.67, 9.29, 3.45], "Zr100": [9.92, 1.6, 9.38], "Zr101": [9.8, 7.68, 5.22], "Zr102": [2.82, 7.72, 0.36], "Zr103": [8.96, 6.59, 9.25], "Zr104": [1.26, 2.2, 6.86], "Zr105": [5.43, 6.49, 1.69], "Zr106": [4.16, 1.43, 4.74], "Zr107": [1.51, 10.52, 9.91], "Zr108": [8.81, 7.86, 1.89], "Zr109": [1.06, 7.73, 7.9], "Nb110": [6.8, 3.1, 1.9]}}, "gap_in_hse06_ev": 5.54, "gap_in_r2scan_ev": 4.32, "levels": [{"charges": "+1/0", "above_valence_edge_in_hse06_ev": 3.73, "below_conduction_edge_in_hse06_ev": 1.81, "above_valence_edge_in_r2scan_ev": 3.09}, {"charges": "0/−1", "above_valence_edge_in_hse06_ev": 4.63, "below_conduction_edge_in_hse06_ev": 0.91, "above_valence_edge_in_r2scan_ev": 3.79}], "vertical_levels": [{"from_charge": "+1", "to_charge": "0", "above_valence_edge_in_hse06_ev": 4.75, "below_conduction_edge_in_hse06_ev": 0.8}, {"from_charge": "0", "to_charge": "+1", "above_valence_edge_in_hse06_ev": 2.66, "below_conduction_edge_in_hse06_ev": 2.88}, {"from_charge": "0", "to_charge": "−1", "above_valence_edge_in_hse06_ev": 5.53, "below_conduction_edge_in_hse06_ev": 0.01}, {"from_charge": "−1", "to_charge": "0", "above_valence_edge_in_hse06_ev": 3.58, "below_conduction_edge_in_hse06_ev": 1.96}], "u_by_charge_in_hse06_ev": {"0": 0.9}, "states_in_hse06": [{"charge": "+1", "unpaired_electrons": 0, "lowest_of_the_charges_tried_at_fermi_levels": "below 3.73 eV", "formation_energy_in_r2scan_ev": 0.2, "correction_included_in_hse06_ev": 0.11, "bonds_of_the_added_Nb": "O at 1.92, O at 2.00, O at 2.04, O at 2.05, O at 2.09, O at 2.12, O at 2.21 Å", "unpaired_electrons_tried_in_either_method": [0], "starts": {"HSE06": 2, "r²SCAN": 7}, "largest_force_ev_per_angstrom": 0.016, "relaxed_positions_of_atoms_that_moved_over_0.15_angstrom": {"O45": [7.65, 4.19, 10.94]}}, {"charge": "0", "unpaired_electrons": 1, "carriers": "on or beside the defect", "lowest_of_the_charges_tried_at_fermi_levels": "above 3.73 eV and below 4.63 eV", "formation_energy_in_r2scan_ev": 3.29, "bonds_of_the_added_Nb": "O at 1.99, O at 2.08, O at 2.11, O at 2.13, O at 2.17, O at 2.18, O at 2.22 Å", "atoms_with_most_spin": [{"atom": "Nb110", "spin": 0.78}], "unpaired_electrons_tried_in_either_method": [1], "starts": {"HSE06": 1, "r²SCAN": 12}, "largest_force_ev_per_angstrom": 0.047, "relaxed_positions_of_atoms_that_moved_over_0.15_angstrom": {"Al20": [0.99, 9.07, 2.54], "O24": [4.21, 8.18, 1.93], "O59": [1.66, 7.57, 2.06], "O63": [10.33, 7.1, 3.34]}}, {"charge": "−1", "unpaired_electrons": 2, "carriers": "on or beside the defect", "lowest_of_the_charges_tried_at_fermi_levels": "above 4.63 eV", "formation_energy_in_r2scan_ev": 7.08, "correction_included_in_hse06_ev": 0.13, "bonds_of_the_added_Nb": "O at 2.11, O at 2.12, O at 2.19, O at 2.20, O at 2.24, O at 2.26, O at 2.27 Å", "atoms_with_most_spin": [{"atom": "Nb110", "spin": 1.51}], "other_minima": [{"uncorrected_energy_over_this_in_hse06_ev": 0.27, "unpaired_electrons": 2}, {"uncorrected_energy_over_this_in_hse06_ev": 0.41, "unpaired_electrons": 0}], "unpaired_electrons_tried_in_either_method": [0, 2], "starts": {"HSE06": 3, "r²SCAN": 12}, "largest_force_ev_per_angstrom": 0.016, "relaxed_positions_of_atoms_that_moved_over_0.15_angstrom": {"Al20": [0.97, 9.1, 2.54], "O24": [4.17, 8.16, 1.96], "O29": [8.68, 5.91, 5.58], "O59": [1.61, 7.58, 2.04], "O63": [10.31, 7.08, 3.37], "O76": [10.07, 9.52, 2.1]}}]}